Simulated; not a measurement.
{"material": "amorphous Si₆₉La₂₅Zr₆ oxide", "nominal_atomic_percent": {"La": 8.7, "O": 65.22, "Si": 24.0, "Zr": 2.09}, "how_its_cells_were_made": "The learned potential PET-MAD-S 1.6 cooled 6 melts of about 100 atoms (starting temperature 4100 to 4500 K) at 89 to 99 K/ps, with its pressure corrected to DFT's, to 45% of their starting temperature, and then to 300 K in a few ps. VASP, in r²SCAN+rVV10 without spin, then relaxed each glass's atoms and volume at 0 K. Springs kept the hot anions from pairing. So fast a quench leaves more disorder than a real glass has, and the composition may really crystallise or unmix.", "cell": "Number 4 of 6. One cell's values scatter about the glass's.", "atoms_in_the_cell": {"La": 8, "O": 64, "Si": 24, "Zr": 2}, "structure": {"method": "A learned potential's quench, last relaxed in r²SCAN+rVV10 by our DFT code.", "cubic_cell_side_angstrom": 11.181, "positions_angstrom": {"La": [[6.79, 4.62, 5.15], [0.93, 7.16, 8.65], [0.12, 4.41, 5.67], [10.92, 3.28, 9.28], [8.33, 6.35, 8.18], [1.81, 3.62, 1.44], [2.03, 0.17, 9.49], [8.93, 0.17, 4.17]], "O": [[10.97, 9.99, 0.93], [5.73, 5.25, 7.51], [1.71, 3.13, 5.01], [8.81, 7.79, 3.51], [3.96, 4.39, 5.68], [6.2, 8.23, 3.17], [6.29, 10.12, 0.49], [10.81, 7.07, 5.07], [4.0, 3.3, 8.41], [1.49, 8.12, 1.61], [8.77, 10.86, 11.06], [10.97, 0.62, 5.2], [5.53, 3.4, 1.51], [1.38, 4.0, 7.68], [8.38, 4.11, 6.99], [8.65, 5.75, 10.75], [4.51, 8.06, 7.38], [10.22, 10.9, 7.51], [3.0, 5.71, 8.58], [3.51, 5.09, 1.07], [1.99, 3.44, 10.07], [6.42, 3.54, 9.39], [9.66, 5.85, 1.97], [0.62, 8.92, 6.62], [8.17, 9.81, 2.23], [1.62, 8.71, 4.15], [2.94, 10.02, 8.0], [8.17, 6.79, 5.88], [10.2, 2.38, 6.98], [11.06, 0.87, 10.27], [9.1, 4.75, 4.37], [6.82, 10.98, 4.42], [6.11, 2.73, 6.91], [8.03, 1.59, 5.83], [1.15, 1.24, 7.7], [7.52, 1.06, 1.73], [6.04, 5.63, 0.25], [9.38, 9.17, 5.64], [1.99, 6.77, 6.1], [0.08, 4.09, 3.08], [8.73, 3.4, 2.25], [5.22, 9.84, 9.27], [3.67, 7.64, 3.01], [6.97, 7.37, 9.68], [10.55, 5.56, 8.48], [3.97, 1.67, 5.35], [10.77, 7.33, 0.02], [5.19, 6.71, 5.07], [9.87, 8.27, 8.14], [11.02, 4.64, 0.1], [5.51, 5.69, 2.79], [5.3, 10.65, 6.84], [3.03, 10.14, 2.31], [8.33, 2.6, 10.94], [6.15, 2.6, 3.98], [2.2, 1.3, 1.2], [8.27, 1.87, 8.54], [6.25, 1.01, 10.11], [3.65, 3.22, 3.3], [1.29, 8.99, 10.22], [4.68, 1.0, 2.31], [4.0, 11.14, 11.17], [7.66, 7.56, 1.11], [10.03, 1.29, 1.44]], "Si": [[5.44, 10.81, 10.48], [5.07, 4.97, 1.35], [2.48, 8.69, 2.76], [10.06, 5.88, 0.41], [7.23, 6.63, 11.04], [0.54, 8.63, 0.41], [9.73, 4.53, 2.92], [9.22, 7.62, 5.04], [7.64, 10.75, 1.03], [2.61, 4.11, 8.71], [7.26, 2.21, 9.76], [4.48, 9.64, 7.79], [5.06, 2.51, 2.79], [1.04, 7.9, 5.42], [5.51, 3.71, 8.03], [10.3, 0.14, 0.26], [11.09, 0.94, 6.75], [8.64, 2.16, 1.28], [3.3, 3.08, 4.96], [3.43, 0.34, 1.53], [8.52, 2.51, 7.05], [5.1, 7.1, 3.53], [10.25, 9.36, 7.05], [7.66, 8.28, 2.51]], "Zr": [[5.85, 0.97, 5.64], [4.04, 6.27, 6.75]]}}, "density": {"method": "The volume that VASP's r²SCAN+rVV10 gave after the learned potential's quench.", "known_error": "It was 4% from the measured density (root mean square) in 45 oxide glasses and dense films.", "g_per_cm3": 3.55}, "thermal_conductivity": {"method": "Calculated by the harmonic theory of Allen and Feldman, in r²SCAN+rVV10 without spin, by our plane-wave PAW DFT code. That relaxed the cell's atoms again at its volume, to 0.003 eV/Å, and found its force constants by perturbation theory, at 500 eV and Γ. They were interpolated to 4×4×4 wavevectors, with the long-ranged forces of the Born charges. A mode's diffusivity sums its couplings to the others by the heat flux, and we gave that sum's delta function a Gaussian's standard deviation of 1.4 meV, which is four spacings of the lower half of the modes. The modes have Bose–Einstein statistics, and the structure is frozen at every temperature. Anharmonicity, the long free paths of sound waves, any electrons' heat and a film's interfaces are left out.", "known_error": "It usually reads low, and it failed its check on films. For about 55 bulk oxide glasses at room temperature, it gave a median 0.8 of the measured value, and 0.65 to 1.1 for eight in ten. About a quarter of those were measured as diffusivities, which we multiplied by our own heat capacities. For 19 oxide and nitride films the median was 0.8 too, but that range was 0.5 to 1.6, and it predicted the changes between one laboratory's films no better than assuming none. In–Zn and In–Ga–Zn oxides read 0.45 to 0.75, and no oxide of Hf or Zr could be checked. Other temperatures are nearly unchecked, and the cold values can be much lower still, as Si₃N₄'s was at 100 K.", "cautions": ["Some of these results are doubtful; see the notes after them."], "at_300_k_w_per_m_k": 0.701, "along_x_y_and_z_at_300_k_w_per_m_k": [0.725, 0.723, 0.656], "by_temperature_w_per_m_k": {"100 K": 0.388, "150 K": 0.512, "200 K": 0.596, "250 K": 0.656, "300 K": 0.701, "400 K": 0.763, "500 K": 0.802, "600 K": 0.828}, "notes_on_the_results": {"cautions": ["In this cell, some interpolated modes away from Γ are imaginary, and are left out."]}}, "dielectric_response": {"method": "Perturbation theory in r²SCAN+rVV10 by our DFT code, on a shifted 2×2×2 mesh, with the ions' part from the harmonic modes at Γ. One soft mode can dominate that part in a cell.", "known_error": "These weren't themselves checked against measurements. In 356 oxide cells both constants were a median 2% above those of a method in VASP, whose static constant erred by about 25% against measured oxides. That one was 1.6 to 1.8 times too high for five of nine films with much La or Zr, and only 0.4 to 0.6 of the four highest measured constants, those of Nb₂O₅, SrTa₂O₆, LaLuO₃ and a bismuth borate.", "electronic_dielectric_constant": 2.79, "static_dielectric_constant": 11.8, "mean_born_charges_e": {"La": 3.83, "O": -1.87, "Si": 3.32, "Zr": 4.69}}, "run_times": ["r²SCAN+rVV10 relaxation, perturbation theory with a field and Allen–Feldman sums in our DFT code (98 atoms): 477 s on 16 vCPUs (AMD EPYC)."]}